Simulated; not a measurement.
{"formula": "IrBrCl6", "space_group": "C2/c", "property": "refractive index and optical absorption", "method": {"name": "r²SCAN+rVV10 by independent particles, moved to HSE06's gap, without excitons, local fields, phonons or spin–orbit coupling", "program": "dft", "known_error": "We have no test on magnets, and in our tests on 54 other crystals with direct gaps over 1.2 eV, it missed the refractive index measured below the gap by 3% on average."}, "notes": ["Spin–orbit coupling, which is left out, may change the gap and this spectrum.", "The onsets share the error of HSE06's gap. In our one test on a magnet of a 4d or 5d metal HSE06's gap was about 2 eV wider than the measured one, and in 44 magnetic insulators of 3d metals it missed by 0.7 eV on average.", "The remaining notes are on the crystal's structure and ground state.", "Without a U, the gap in r²SCAN+rVV10 of a compound with moments on an open d shell can be several times too narrow.", "The magnetic orders were compared without spin–orbit coupling, which is strong on Ir, and can change which is lowest.", "r²SCAN+rVV10 can choose the wrong magnetic order, or give one to a crystal that really has none."], "caution": "Some of these results are doubtful; see the notes after them.", "values": {"refractive_index_at_long_wavelengths": 3.19, "electronic_permittivity": 10.2, "refractive_index_at_589_nm": 2.07, "refractive_index_at_589_nm_by_polarisation": {"along a": 1.82, "along b": 2.09, "perpendicular to the ab plane": 2.32}, "birefringence_at_long_wavelengths": 0.579, "birefringence_at_589_nm": 0.498, "abbe_number": null, "onset_of_direct_absorption_at_1_per_μm_eV": 0.95, "onset_above_band_gap_eV": 0.07, "onset_of_direct_absorption_at_10_per_μm_eV": 0.95, "direct_absorption_at_589_nm_per_μm": 29, "efficiency_of_an_ideal_solar_cell_0.5_μm_thick_by_direct_absorption_percent": 28.0}, "structure": {"cell": {"a": 10.433, "b": 6.563, "c": 12.707, "beta": 110.27}, "sites": [["Ir", "4c", 0.25, 0.25, 0], ["Br", "4e", 0, 0.4576, 0.25], ["Cl", "8f", 0.0292, 0.2503, -0.0065], ["Cl", "8f", 0.187, 0.0678, 0.8355], ["Cl", "8f", 0.2145, 0.5549, 0.9007]], "relaxed_in": "r²SCAN+rVV10", "starting_structure": "a calculated one from the Alexandria database"}, "ground_state": {"method": "r²SCAN+rVV10", "program": "dft", "energy_above_hull_meV_per_atom": 26, "magnetic_order": "antiferromagnetic"}, "notes_on_the_results": {"notes": ["Every transition is moved up by 0.72 eV, which makes the least direct gap 0.95 eV, as in HSE06. The band gap in HSE06 is 0.88 eV, and without phonons nothing is absorbed between the two.", "The transition across r²SCAN+rVV10's least direct gap is weak: its Kane energy 2|p|²/m is 0.04 eV, as a mean over polarisations. That is summed over the 2 transitions within about 0.03 eV of the lowest. No transition at that point up to 3.0 eV higher has a mean Kane energy of 1 eV. But absorption is strong just above that gap, so the transition across the least direct gap doesn't describe the edge.", "The polarisations' onsets lie close together: their spread, from where one reaches 1 per μm to where all do, is 0.01 eV.", "Up to 8 eV, the mean ε₂, smoothed by 0.1 eV, has 5 peaks, of which the lowest in energy and the most prominent are 12 at 1.0 eV, 6.6 at 4.6 eV, 4.2 at 6.7 eV and 3.2 at 7.4 eV.", "Light of 589 nm lies above the direct gap, so the index there is the real part of a complex one, which we haven't tested and which can change fast with the wavelength. The mean index doesn't rise from 656 nm to 486, where it is 2.45 and 1.44, so it has no Abbe number.", "Sunlight (AM1.5G) offers 52.1 mA/cm² above the band gap of 0.88 eV, of which a film 500 nm thick on a mirror, with no reflection at its front, absorbs 51.1 by direct transitions. With only the radiative loss of a perfect absorber with that gap, a film's efficiency would be 28.0%. That is as uncertain as the absorption near the edge.", "The shift exceeds the gap that it corrects, so the strength of the absorption near the edge is uncertain. Where that absorption is strong, the index is uncertain too, even at long wavelengths. In a magnet one shift for all transitions is crude, and those within an ion's own shell, which colour many such crystals, are missing. Local fields would lower the index and the absorption most for light polarised perpendicular to its chains. If p, d or f levels of Ir form a band edge, spin–orbit coupling mixes them, which can brighten a weak or forbidden transition, though not one that parity forbids.", "The remaining notes are on the crystal's structure and ground state.", "The crystal's relaxation moved far from the starting structure.", "The ground state's band edges weren't searched for again with spin–orbit coupling, so its gap with that may be too wide."]}, "run_times": {"this_property": ["HSE06 single point with band energies, 3 runs (32 atoms, 12 k-points, spin-polarised): from 61 s to 2.8 min (both of those: bands at 8 k-points) on 32 vCPUs, summing to 5.1 min.", "PBEsol+U single point, 5 runs (32 atoms, 9 k-points, spin-polarised): 20 to 33 s each on 4 vCPUs (Intel Xeon), summing to 2.1 min.", "PBEsol+U search for the lowest filling of the orbitals (32 atoms, 9 k-points, spin-polarised, light settings): 3.0 min on 4 vCPUs (Intel Xeon).", "r²SCAN+rVV10 single point with independent-particle optics (32 atoms, 120 k-points, 299 bands, k·p interpolation between the k-points, spin-polarised): 6.5 min on 16 vCPUs (Intel Xeon).", "r²SCAN+rVV10 single point with independent-particle optics (32 atoms, 120 k-points, 1 k-point for the optics, 60 empty bands, spin-polarised): 90 s on 16 vCPUs (Intel Xeon).", "Together these used 5.2 vCPU-hours."]}}